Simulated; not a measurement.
{"formula": "TlTaSe3", "space_group": "Pnma", "property": "relaxed structure and formation energy", "method": {"name": "r²SCAN+rVV10", "program": "our DFT code", "known_error": "On compounds with a large volume per atom in our tests, it missed measured formation enthalpies by 0.06 eV per atom and volumes by 1.7% on average. Its competing phases and elements may have used any of our builds. Put on one zero, their energies agreed within 0.13 meV per atom in nine of ten, but about one magnetic run in fifty ended in another state."}, "notes": ["The values with spin–orbit coupling rest on a further run, with no atom moved. All the others leave it out. In our tests on six compounds, our DFT code and VASP differed by 0.01 eV per atom on average in the coupling's effect on the formation energy.", "The hull is built from a list of measured and predicted phases of these elements, in the same method. Most of those were relaxed by a learned potential and then loosely by DFT, which in a few left the potential's cell as it was.", "In our tests the cohesive energies of 22 transition metals missed by 0.4 eV per atom on average, and a compound carries its elements' errors in proportion.", "Without spin–orbit coupling, which lowers free atoms of Tl, Pb, Bi and Po, the cohesive energy is too high.", "A label such as Se1 counts that element's sites, in the structure's order.", "The formation energy is relative to hcp Tl, bcc Ta and trigonal Se.", "Our list of phases has no other structure of this formula, so none was compared."], "caution": "Some of these results are doubtful; see the notes after them.", "structure": {"cell": {"a": 9.546, "b": 3.633, "c": 14.813}, "sites": [["Tl", "4c", -0.0225, 0.25, 0.1714], ["Ta", "4c", 0.1627, 0.25, 0.5714], ["Se", "4c", 0.027, 0.25, 0.3996], ["Se", "4c", 0.1825, 0.25, -0.0009], ["Se", "4c", 0.257, 0.25, 0.7197]], "relaxed_in": "r²SCAN+rVV10", "before_relaxation": {"source": "a calculated one from the Materials Project", "space_group": "Pnma", "cell": {"a": 9.842, "b": 3.651, "c": 15.346}, "sites": [["Tl", "4c", 0.0009, 0.25, 0.172], ["Ta", "4c", 0.1583, 0.25, 0.572], ["Se", "4c", 0.0288, 0.25, 0.4035], ["Se", "4c", 0.1889, 0.25, 0.0022], ["Se", "4c", 0.2438, 0.25, 0.7185]]}}, "values": {"formation_energy_eV_per_atom": -0.764, "energy_above_hull_meV_per_atom": 0, "cohesive_energy_eV_per_atom": 4.52, "band_gap_eV": 0.36, "gap_is_direct": false, "least_direct_gap_eV": 0.38, "density_g_per_cm3": 8.05, "volume_Å3_per_atom": 25.69, "magnetic_order": "none", "formation_energy_with_spin_orbit_eV_per_atom": -0.734, "band_gap_with_spin_orbit_eV": 0.37, "least_direct_gap_with_spin_orbit_eV": 0.39, "dimensions_of_bonding": 3, "is_polar": false, "nearest_neighbours_Å": {"Ta–Se": 2.37, "Tl–Se": 3.2}, "neighbours": {"Tl": "8 Se at 3.20 to 3.47 Å and 2 Tl at 3.63 Å", "Ta": "6 Se at 2.37 to 2.86 Å [TaSe₆ octahedron, uneven bonds, angles 80 to 100°]", "Se1": "3 Ta (2 at 2.60 and 1 at 2.86 Å) and 1 Tl at 3.41 Å", "Se2": "2 Ta at 2.58 Å (90° apart) and 3 Tl (1 at 3.22 and 2 at 3.47 Å)", "Se3": "1 Ta at 2.37 Å and 4 Tl (2 at 3.20 and 2 at 3.30 Å)"}, "shortest_distances_of_other_pairs_Å": {"Ta–Ta": 3.63}, "lowest_mixture_of_other_formulas": [{"formula": "Tl3TaSe4", "space_group": "I-43m", "share_of_atoms": 0.533, "formation_energy_eV_per_atom": -0.677, "structure_is_from": "the Materials Project"}, {"formula": "TaSe3", "space_group": "P2_1/m", "share_of_atoms": 0.267, "formation_energy_eV_per_atom": -0.762, "structure_is_from": "the Materials Project"}, {"formula": "TaSe2", "space_group": "P6_3/mmc", "share_of_atoms": 0.2, "formation_energy_eV_per_atom": -0.938, "structure_is_from": "the Materials Project"}], "energy_above_that_mixture_meV_per_atom": -12}, "notes_on_the_results": {"notes": ["DFT reaches this structure both by itself and after a learned potential has taken the relaxation's first steps. No distortion of lower symmetry was looked for, except any that an order of spins or orbitals brings, so the crystal may be unstable against one.", "With a gap as narrow as this crystal's, r²SCAN+rVV10 can put the wrong valley lowest, as it does in Ge.", "Through its 8 Se, Tl shares faces with 2 Tl, edges with 4 Tl and 5 Ta, and corners with 4 Tl and 3 Ta. Through its 6 Se, Ta shares edges with 5 Tl and 4 Ta, and corners with 3 Tl.", "The relaxed crystal is itself among the listed phases, one from the Materials Project, and the Materials Project or the COD lists a sample in its space group.", "No moments survive from a start with parallel spins.", "The band gap is indirect, from a point near k = (0.1, 0, 0) to a point near k = (0.21, 0, 0.02). At their nearest, the two edges' k-points lie 0.07 Å⁻¹ apart. The least direct gap lies at a point near k = (0.14, 0, 0.02). Here k is in the reciprocal axes of the conventional cell.", "Spin–orbit coupling changes the gap by at most a third, and on average narrows the direct gaps by under a third of the least one, so the bands are taken not to be inverted by it. Its band edges weren't searched for again with spin–orbit coupling, so its gap with that may be too wide.", "In r²SCAN+rVV10, a gap as narrow as this crystal's is often half the real one, or less."]}, "run_times": {"relaxation_and_ground_state": ["Our DFT code, r²SCAN+rVV10 single point, 3 runs (20 atoms): from 20 s (20 k-points, spin-polarised) to 31 s (24 k-points) on 4 vCPUs, summing to 76 s.", "Our DFT code, r²SCAN+rVV10 single point, 2 runs (20 atoms, 96 k-points): 10 to 14 s each on 16 vCPUs (AMD EPYC).", "Our DFT code, r²SCAN+rVV10 relaxation, 2 runs (20 atoms): 26 s (20 k-points, 7 steps) and 72 s (32 k-points, 9 steps) on 4 vCPUs.", "Our DFT code, r²SCAN+rVV10 relaxation (20 atoms, 84 k-points, 4 steps): 21 s on 16 vCPUs (AMD EPYC).", "Our DFT code, r²SCAN+rVV10 single point with band energies, 2 runs (20 atoms, 60 k-points): 15 s (bands at 22 k-points) and 23 s (bands at 83 k-points) on 16 vCPUs (AMD EPYC).", "Our DFT code, r²SCAN+rVV10 single point with band energies, 2 runs (20 atoms, 60 k-points): 31 s (bands at 6 k-points) and 37 s (bands at 16 k-points) on 4 vCPUs (AMD EPYC).", "Our DFT code, r²SCAN+rVV10+SOC single point with band energies (20 atoms, 24 k-points, bands at 16 k-points): 2.0 min on 4 vCPUs (Intel Xeon Platinum 8488C).", "Together these used 46 vCPU-minutes."]}}